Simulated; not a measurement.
{"formula": "Ca2Zn4InAl3", "space_group": "P-4m2", "property": "relaxed structure and formation energy", "method": {"name": "r²SCAN", "program": "dft", "known_error": "On alloys and other crystals with few anions or none in our tests, it missed measured formation enthalpies by 0.05 eV per atom and volumes by 1.5% on average. Its competing phases and elements may have used any of our builds. Put on one zero, their energies agreed within 0.13 meV per atom in nine of ten, but about one magnetic run in fifty ended in another state."}, "notes": ["A learned potential took the relaxation's first steps, and DFT finished it. No distortion of lower symmetry was looked for, except any that an order of spins or orbitals brings, so the crystal may be unstable against one.", "The hull is built from a list of measured and predicted phases of these elements, in the same method. Most of those were relaxed by a learned potential and then loosely by DFT, which in a few left the potential's cell as it was.", "The states at the Fermi level are averaged over about 0.1 eV.", "A label such as Zn1 counts that element's sites, in the structure's order.", "Our list of phases has no other structure of this formula, so none was compared."], "values": {"formation_energy_eV_per_atom": -0.289, "energy_above_hull_meV_per_atom": 63, "cohesive_energy_eV_per_atom": 2.61, "band_gap_eV": 0.0, "states_at_fermi_level_per_eV_per_atom": 0.34, "unenhanced_sommerfeld_coefficient_mJ_per_K2_per_mol_of_atoms": 0.79, "density_g_per_cm3": 4.45, "volume_Å3_per_atom": 20.07, "magnetic_order": "none", "dimensions_of_bonding": 3, "is_polar": false, "nearest_neighbours_Å": {"Zn–Al": 2.48, "Zn–In": 2.69, "Ca–Al": 3.25}, "neighbours": {"Ca": "6 Al (4 at 3.25 and 2 at 3.58 Å), 8 Zn (4 at 3.25 and 4 at 3.42 Å) and 2 In at 3.58 Å", "Zn1 and Zn2": "4 Al at 2.57 Å, 4 Zn at 3.00 Å and 4 Ca at 3.42 Å [distorted cuboctahedron]", "Zn3": "3 Al (1 at 2.48 and 2 at 2.69 Å), 2 In at 2.69 Å and 4 Ca at 3.25 Å", "In": "4 Zn at 2.69 Å, 4 Al at 3.00 Å and 4 Ca at 3.58 Å [distorted cuboctahedron]", "Al1": "4 Zn at 2.69 Å, 4 In at 3.00 Å and 4 Ca at 3.58 Å [distorted cuboctahedron]", "Al2": "5 Zn (1 at 2.48 and 4 at 2.57 Å) and 4 Ca at 3.25 Å"}, "lowest_mixture_of_other_formulas": [{"formula": "CaZn2Al2", "space_group": "I4/mmm", "share_of_atoms": 0.704, "formation_energy_eV_per_atom": -0.338, "structure_is_from": "the Materials Project"}, {"formula": "CaIn2", "space_group": "P6_3/mmc", "share_of_atoms": 0.15, "formation_energy_eV_per_atom": -0.594, "structure_is_from": "the Materials Project"}, {"formula": "Ca4Zn51", "space_group": "R-3", "share_of_atoms": 0.128, "formation_energy_eV_per_atom": -0.196, "structure_is_from": "the Materials Project"}, {"formula": "Al", "share_of_atoms": 0.019}], "energy_above_that_mixture_meV_per_atom": 63}, "structure": {"cell": {"a": 4.243, "c": 11.145}, "sites": [["Ca", "2g", 0, 0.5, 0.2407], ["Zn", "1a", 0, 0, 0], ["Zn", "1b", 0.5, 0.5, 0], ["Zn", "2g", 0, 0.5, 0.6481], ["In", "1c", 0.5, 0.5, 0.5], ["Al", "1d", 0, 0, 0.5], ["Al", "2g", 0, 0.5, 0.8704]], "relaxed_in": "r²SCAN", "before_relaxation": {"source": "a calculated one from the Alexandria database", "space_group": "P-4m2", "cell": {"a": 4.284, "c": 11.24}, "sites": [["Ca", "2g", 0, 0.5, 0.2394], ["Zn", "1a", 0, 0, 0], ["Zn", "1b", 0.5, 0.5, 0], ["Zn", "2g", 0, 0.5, 0.649], ["In", "1c", 0.5, 0.5, 0.5], ["Al", "1d", 0, 0, 0.5], ["Al", "2g", 0, 0.5, 0.8709]]}}, "notes_on_the_results": {"notes": ["The formation energy is relative to fcc Ca, hcp Zn, tetragonal In and fcc Al.", "No lower state came from starting with parallel spins."]}, "run_times": {"relaxation_and_ground_state": ["The learned potential PET-MAD, first guess at the structure, which DFT may not use (10 atoms): 13 s on 4 vCPUs (Intel Xeon).", "r²SCAN single point, 5 runs (10 atoms): from 10 s (196 k-points, light settings) to 18 s (196 k-points, spin-polarised, light settings) on 4 vCPUs (AMD EPYC), summing to 76 s.", "r²SCAN relaxation, 2 runs (10 atoms, 5 steps): 7 s (196 k-points) and 15 s (432 k-points) on 16 vCPUs (AMD EPYC).", "r²SCAN single point with band energies (10 atoms, 256 k-points, bands at 121 k-points): 19 s on 16 vCPUs (AMD EPYC).", "Together these used 17 vCPU-minutes."]}}